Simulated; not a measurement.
{"formula": "KNaZnCl4", "space_group": "P2_1/m", "property": "orbital make-up of the electronic states", "method": {"name": "r²SCAN+rVV10, with Löwdin's projections of the states", "program": "our DFT code", "known_error": "In our tests on 61 crystals, our DFT code and VASP agreed within 0.05 eV on a centre and 1 point on a share nine times in ten, but another choice of orbitals often changes a share by 10 to 60% of itself, and typically moves a centre by 0.1 eV, or by 0.3 for an early metal's d and 0.7 for a metal's p."}, "notes": ["Our DFT code projects the states on free atoms' orbitals, made orthogonal by Löwdin's method, and our own script averages over energy, so counts and shares are approximate.", "A shell's centre is the mean energy of the middle 80% of its filled states, over all its element's atoms, and its marks are the means around their 10% and 90% points. Its count includes its share of the bonds, so a formally empty shell has one too.", "In our tests against measurement (in arXiv:1505.05245 and arXiv:2007.11150), r²SCAN put the d states of Zn and Cd 1.6 to 3.2 eV too high.", "Energies are from the valence-band top, and states are counted down to −17 eV. A shell may have gaps between its marks, so its centre is a mean and needn't be a level. Weight in a distant band can pull a mark far out, and the centre too.", "The shares of the highest filled and the lowest empty state are means over any states that are degenerate with them. Those within 0.3 eV can differ, since a flatter band nearby can outweigh that state.", "The remaining notes are on the crystal's structure and ground state.", "The gap of a halide in r²SCAN+rVV10 is typically 25 to 35% too narrow, by our tests."], "caution": "Some of these results are doubtful; see the notes after them.", "values": {"filled_shells": {"K 3p": {"electrons_per_atom": 6.0, "centre_eV": -11.46, "lower_mark_eV": -11.5, "upper_mark_eV": -11.4}, "Zn 3d": {"electrons_per_atom": 10.0, "centre_eV": -4.89, "lower_mark_eV": -5.0, "upper_mark_eV": -3.5}, "Cl 3p": {"electrons_per_atom": 5.7, "centre_eV": -1.3, "lower_mark_eV": -3.2, "upper_mark_eV": -0.5}}, "shares_within_0.3_eV_of_the_valence_band_top_percent": {"Cl 3p": 94, "Zn 3d": 5, "the rest": 1}, "shares_within_0.3_eV_of_the_conduction_band_bottom_percent": {"Cl 3p": 9, "the rest": 91}, "shares_of_the_highest_filled_state_percent": {"Cl 3p": 94, "Zn 3d": 5}, "shares_of_the_lowest_empty_state_percent": {"Cl 3p": 7, "the rest": 93}}, "structure": {"cell": {"a": 6.621, "b": 6.853, "c": 8.236, "beta": 107.39}, "sites": [["K", "2e", 0.2443, 0.25, 0.0564], ["Na", "2e", 0.2204, 0.25, 0.5549], ["Zn", "2e", 0.7672, 0.25, 0.6769], ["Cl", "2e", 0.5504, 0.25, 0.411], ["Cl", "2e", 0.5786, 0.25, 0.8636], ["Cl", "4f", 0, 0.4974, 0.2722]], "relaxed_in": "r²SCAN+rVV10", "starting_structure": "a calculated one from the Alexandria database"}, "ground_state": {"method": "r²SCAN+rVV10", "program": "our DFT code", "energy_above_hull_meV_per_atom": 16, "magnetic_order": "none"}, "notes_on_the_results": {"notes": ["The highest energy at which K 3p holds most of the states is −11.36 eV, and the next band begins 6.30 eV above that.", "The rest of the states lies in shells that aren't named, such as most elements' outer s, or in no orbital, as between the atoms. At the conduction-band bottom it is so large that the named shells are a poor description. Most metals' empty p shells aren't projected on, so their neighbours' counts and shares take in part of that weight."]}, "run_times": {"this_property": ["Our DFT code, r²SCAN+rVV10 single point with density of states (14 atoms, 4×4×4 k-mesh, 504-point k-mesh for the density of states): 58 s on 16 vCPUs (Intel Xeon)."]}}